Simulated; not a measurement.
{"formula": "Ca2HfPt4Si3", "space_group": "P-4m2", "property": "orbital make-up of the electronic states", "method": {"name": "r²SCAN, with Löwdin's projections of the states", "program": "our DFT code", "known_error": "In our tests on 61 crystals, our DFT code and VASP agreed within 0.05 eV on a centre and 1 point on a share nine times in ten, but another choice of orbitals often changes a share by 10 to 60% of itself, and typically moves a centre by 0.1 eV, or by 0.3 for an early metal's d and 0.7 for a metal's p."}, "notes": ["Our DFT code projects the states on free atoms' orbitals, made orthogonal by Löwdin's method, and our own script averages over energy, so counts and shares are approximate.", "A shell's centre is the mean energy of the middle 80% of its filled states, over all its element's atoms, and its marks are the means around their 10% and 90% points. Its count includes its share of the bonds, so a formally empty shell has one too.", "Energies are from the Fermi level, and states are counted down to −12 eV, or −17 for Hf 5d and Si 3p. A shell may have gaps between its marks, so its centre is a mean and needn't be a level. Weight in a distant band can pull a mark far out, and the centre too.", "Densities of states are of both spins, and are converged to about 5%, except beside narrow peaks and in dips. Those at the Fermi level are averaged over about 0.1 eV, so beside a steep edge they take in its tail.", "The rest of the states lies in shells that aren't named, such as most elements' outer s, or in no orbital, as between the atoms. Most metals' empty p shells aren't projected on, so their neighbours' counts and shares take in part of that weight.", "The empty d shell of Ca is projected on for the shares, and not for the counts.", "The d shell of Ca is wide enough to take in part of the neighbours' states, so its weight at the Fermi level can be too high.", "These states are calculated without spin–orbit coupling, which would split Hf 5d and Pt 5d."], "structure": {"cell": {"a": 4.156, "c": 10.658}, "sites": [["Ca", "2g", 0, 0.5, 0.2655], ["Hf", "1a", 0, 0, 0], ["Pt", "1c", 0.5, 0.5, 0.5], ["Pt", "1d", 0, 0, 0.5], ["Pt", "2g", 0, 0.5, 0.849], ["Si", "1b", 0.5, 0.5, 0], ["Si", "2g", 0, 0.5, 0.6253]], "relaxed_in": "r²SCAN", "starting_structure": "a calculated one from the Alexandria database"}, "values": {"filled_shells": {"Hf 5d": {"electrons_per_atom": 3.1, "centre_eV": -3.21, "lower_mark_eV": -6.5, "upper_mark_eV": -0.4}, "Pt 5d": {"electrons_per_atom": 9.0, "centre_eV": -4.31, "lower_mark_eV": -6.1, "upper_mark_eV": -2.4}, "Si 3p": {"electrons_per_atom": 3.1, "centre_eV": -3.95, "lower_mark_eV": -6.6, "upper_mark_eV": -0.6}}, "states_at_the_fermi_level_per_eV_per_atom": 0.6, "mean_states_per_eV_per_atom_in_ranges_from_the_fermi_level": {"−1.5 to 0 eV": 0.43, "−0.3 to 0 eV": 0.5, "0 to 0.3 eV": 0.58, "0 to 1.5 eV": 0.43}, "shares_at_the_fermi_level_percent": {"Si 3p": 26, "Pt 5d": 26, "Hf 5d": 17, "Ca 3d": 13, "the rest": 18}, "states_at_the_fermi_level_per_eV_per_atom_of_its_element": {"Ca 3d": 0.38, "Hf 5d": 0.98, "Pt 5d": 0.39, "Si 3p": 0.52}}, "ground_state": {"method": "r²SCAN", "program": "our DFT code", "energy_above_hull_meV_per_atom": 73, "magnetic_order": "none"}, "notes_on_the_results": {"notes": ["Within 1.5 eV of the Fermi level the density of states, per eV and atom and averaged over about 0.1 eV, is highest (0.63) at +0.05 eV. It stays above half of that from −2.12 to +0.93 eV, which reaches beyond those 1.5 eV. Within 1.5 eV of the Fermi level it is lowest (0.26) at +1.10 eV."]}, "run_times": {"this_property": ["Our DFT code, r²SCAN single point with density of states, 2 runs (10 atoms, 324 k-points, 1,792-point k-mesh for the density of states): 28 to 29 s each on 16 vCPUs (AMD EPYC).", "Of these, the runs added for the analysis of the shells (methods run: r²SCAN) used 7.7 vCPU-minutes.", "Of these, the runs added for the analysis of the Fermi level (methods run: r²SCAN) used 7.5 vCPU-minutes.", "A calculation may also rest on runs that weren't added for it."]}}